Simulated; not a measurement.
{"formula": "Sc2WO6", "space_group": "P4_2/mnm", "property": "point defect", "of": {"defect": "Nb on W's site"}, "method": {"name": "DD-RSH-CAM supercell at one k-point, with the atoms held where r²SCAN left them after a search in PBEsol, and corrected for its size", "program": "VASP 6.6.1, with our DFT code for the band gap and the permittivities, and pydefect 0.10.1 for the correction", "known_error": "Four deep acceptors' levels were 0.4 to 1.2 eV deeper than measured."}, "notes": ["Charges from +1 to −1 were calculated, in a supercell of 72 atoms whose images lie 9.5 Å apart. There, at one mean-value k-point, away from Γ, VASP relaxed nine defect structures with PBEsol, and then, with r²SCAN, the best at each charge that the defect held. A relaxation stops, often at its first step in the second functional, once it is predicted to gain under 4 meV more in the first or 8 meV in the second, and that gain is counted. One that runs out of steps may have up to 50 meV left. The size correction (after Kumagai and Oba) uses a static permittivity of 34.", "Where Nb has a partly filled d or f shell, its levels are less sure, since its structures and spins come from semilocal functionals, and a hybrid too can misplace such a shell.", "This Nb has no valence electron left to give once the defect's charge is −1, so at +1 the further holes are on the host's atoms. Only the nearest neighbours are listed, so longer bonds may be left out.", "The remaining notes are on the crystal's structure and ground state.", "The gap in r²SCAN is typically 20 to 30% too narrow, by our tests.", "With spin–orbit coupling a gap in r²SCAN is usually too narrow, so it needn't be nearer the real one than the gap without."], "caution": "Some of these results are doubtful; see the notes after them.", "values": {"host_band_gap_eV": 4.87, "stable_charges": null, "transition_levels": [{"charges": "+1/0", "above_valence_band_eV": null, "below_conduction_band_eV": null}, {"charges": "0/-1", "above_valence_band_eV": null, "below_conduction_band_eV": null}]}, "structure": {"cell": {"a": 4.755, "c": 9.333}, "sites": [["Sc", "4e", 0, 0, 0.3336], ["W", "2a", 0, 0, 0], ["O", "4f", 0.2875, 0.2875, 0], ["O", "8j", 0.3102, 0.3102, 0.347]], "relaxed_in": "r²SCAN", "starting_structure": "a calculated one from the Alexandria database"}, "ground_state": {"method": "r²SCAN", "program": "our DFT code", "energy_above_hull_meV_per_atom": 9, "magnetic_order": "none"}, "notes_on_the_results": {"notes": ["VASP then ran DD-RSH-CAM on three of the defect's structures and on the perfect cell, with the atoms held. Those are the states that were stable in r²SCAN or might become so, with any other spin that lay lowest in PBEsol but that neither of the two could hold, and the hybrid hasn't tested any other charge. The valence-band top is the perfect cell's highest level, moved by r²SCAN's step from its k-point to the true top, and the gap of 4.9 eV is DD-RSH-CAM's by our DFT code. These values leave out spin–orbit coupling, which narrows the ground state's gap by 0.10 eV. DD-RSH-CAM's share of exact exchange falls from 100% at short range to 20% at long range, which is the inverse of the crystal's electronic permittivity, and is half way between at 0.3 Å. Where a band edge is made of d levels whose shell isn't full, DD-RSH-CAM's gap can be far too wide: by 1 to 3 eV in the monoxides from MnO to NiO (Liu et al., 2020, J. Phys.: Condens. Matter 32, 015502). In our tests it is 0.7 eV too wide in TiO₂, whose shell is empty, and in LiCoO₂, whose cobalt has no moment, it is 6.5 eV where HSE06 gives 4.2.", "The study in r²SCAN has these doubts. A hole traps itself beside it by 0.40 eV, and in the perfect crystal by 0.43 eV, so the defect hardly binds it, and the energy and levels at a charge of 0 aren't counted. The hybrid ran only on its structures, so a level beside a charge of 0 isn't settled here either.", "As the Fermi level rises through the gap, the defect's charge seems to go from +1 to 0, then −1. (+1/0) isn't settled, and came out 0.01 eV above the valence-band top and 4.86 eV below the conduction-band bottom. (0/−1) isn't settled, and came out 1.22 eV above the valence-band top and 3.65 eV below the conduction-band bottom.", "Counting from the valence-band top, the study from r²SCAN's energies, in HSE06's gap of 3.9 eV, has (0/−1) at 0.40 eV. That puts (0/−1) 3.53 eV below HSE06's conduction-band bottom. That study's energy at a charge of 0 isn't plain r²SCAN's, whose self-interaction tends to spread a carrier. The trapped hole's energy is taken from its orbital, as calculated in the same structure without that carrier. Not all of that study's levels are settled.", "At a charge of −1, it has 6 O at 2.00 Å, where W had 6 O at 1.92 Å. At a charge of 0, with one unpaired electron and 72% of the atoms' spin on one O, it has 6 O at 1.91 to 2.15 Å, where W had 6 O at 1.92 Å. At a charge of +1, it has 6 O at 1.87 to 2.12 Å, where W had 6 O at 1.92 Å, and lies 0.4 Å off the site, and two O have formed a bond of 1.54 Å.", "At a charge of 0, DD-RSH-CAM leaves a force of 1.2 eV/Å, net of any in the perfect cell, on an atom, so that state might gain up to some tenths of an eV by relaxing. With self-interaction taken out, the study in r²SCAN traps a hole 0.40 eV from the valence-band top, at a charge of 0. Methods can differ by half an eV or more on such a carrier, even on one structure.", "No starting structure put a second hole into the first one's distortion, so a state with two may lie lower than any here, which would deepen its level or add one.", "The remaining notes are on the crystal's structure and ground state.", "The crystal lies 9 meV per atom above another structure of this formula, one built by analogy with a form of Sc₂TeO₆, in space group P321."]}, "run_times": {"this_property": ["Our DFT code, r²SCAN DFPT permittivity and Born charges with their ground state (18 atoms, 64 k-points, further k-points of its own for the field's response): 13 s on 16 vCPUs (AMD EPYC).", "Our DFT code, RPA@r²SCAN dielectric matrix at one q-point with its ground state (18 atoms, 4 k-points, 880 empty bands, 150 eV screening cutoff): 21 s on 16 vCPUs (AMD EPYC).", "Our DFT code, DD-RSH-CAM single point (18 atoms, 75 k-points): 41 s on 16 vCPUs (AMD EPYC).", "Our DFT code, DD-RSH-CAM's screened stand-in single point with band energies (18 atoms, 75 k-points, bands at 3 k-points): 92 s on 16 vCPUs (AMD EPYC).", "Our DFT code, r²SCAN single point (18 atoms, 75 k-points): 6 s on 4 vCPUs (AMD EPYC).", "Our DFT code, HSE06 single point with band energies (18 atoms, 75 k-points, bands at 3 k-points): 92 s on 16 vCPUs (AMD EPYC).", "Our DFT code, r²SCAN single point with band energies (18 atoms, 108 k-points, bands at 4 k-points): 9 s on 4 vCPUs (AMD EPYC).", "Our DFT code, r²SCAN DFPT Γ-point phonons, permittivity and Born charges with their ground state (18 atoms, 64 k-points, further k-points of its own for the field's response): 36 s on 16 vCPUs (AMD EPYC).", "pydefect, finite-size charge corrections, 14 runs: 2 to 4 s each on 4 vCPUs (AMD EPYC), summing to 43 s.", "Its runs, timed or not, include those on the perfect crystal, and the semilocal search for the defect's structures."]}}